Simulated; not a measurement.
{"reaction": "[NbO(OH)₃(H₂O)₂] + C₆H₈O₇ ⇌ [Nb(C₆H₆O₇)(OH)₃] + 3 H₂O", "what": "Exchange of hydroxide, oxide or water for C₆H₈O₇, to give Nb(V) with 1 × citrate, at a net charge of 0", "ligand": {"name": "citrate", "as_a_neutral_molecule": "C₆H₈O₇", "SMILES_without_its_movable_protons,_and_with_its_donors_numbered": "[O-:1]C(CC([O-:4])=[O:5])(CC([O-:6])=[O:7])C([O-:2])=[O:3]"}, "about": "An equilibrium in water at 25 °C and infinite dilution, of the sort that decides what wet etches, cleans and polishes dissolve and keep in solution. A complex here has one central atom, and is given in its lowest form found, with whatever number of bound waters that has. Ions and ligands are crossed to fill series, so many of these species would really precipitate, polymerise or react further, or form too slowly to be seen, and none of that is considered.", "series": ["Exchange of hydroxide, oxide or water for C₆H₈O₇, to give M(V) with 1 × citrate, at a net charge of 0", "Exchange of hydroxide, oxide or water for L, with a charge of 0, to give Nb(V) with 1 × L, at a net charge of 0", "Exchange of hydroxide, oxide or water for C₆H₈O₇, to give Nb(V) with n × citrate, at a net charge of 0", "Exchange of hydroxide, oxide or water for C₆H₈O₇, to give Nb(V) with 1 × citrate, at a net charge of q"], "method": {"solvent": "There are two models of the water, both inside a continuum. The fuller one gives each solute 12 explicit outer waters, beyond any that are bound to its centre. The other has no outer waters. The continuum has no hydrogen bonds, and hydrates small or highly charged ions too weakly, so without outer waters a reaction that neutralises charge is often too favourable by many powers of ten.", "structures": "The learned potential OrbMol-v2, with a cheap continuum and corrections from DFT, searched the number of bound waters, the donors, the protons' places, the shape and the conformation. The lowest forms were then relaxed in B3LYP-D4 by PySCF, in C-PCM water with SMD's radii, with def2-SVP on H to F, def2-TZVP on heavier atoms (less the main groups' f functions), and diffuse functions on N, chalcogens and halogens. They were ranked by their free energy in ωB97M-V, the main method, less 8 kJ/mol for each bound water, which is our estimate of its gain from outer waters. The lowest was given outer waters, as were any close second and any likely form with one or two more bound waters, which may last only among outer ones. The lowest of those was then taken, by that method and the potential's vibrations, or by DFT's own where those were in doubt. It's used in every method. The model with no outer waters uses the form from which that cluster was begun, which needn't be its own lowest. Except under its clusters, a species is described below as it is with no outer waters.", "outer_waters": "The learned potential searched about 250 arrangements of the outer waters on that form, and B3LYP-D4 relaxed the whole of the likeliest cluster in which the solute keeps its protons and ligands. Its vibrations are from one-sided differences of DFT's forces, less the potential's estimate of their anharmonic error. A solute X has the chemical potential of X(H₂O)₁₂, less that of (H₂O)₁₂ at a twelfth of the liquid's concentration. One minimum so stands for the liquid's many arrangements. Bound waters may come off as it relaxes, which leaves more than 12 outer ones, and those further ones are subtracted at water's own chemical potential. The solute's conformation isn't searched again among the waters, so it may keep an inner hydrogen bond that they would really open. A free ligand, or an ion with only water's ligands, usually has the mean of two or three independent searches. Any CCSD(T) value with outer waters is ωB97M-V's, plus what CCSD(T) changes in the reaction without them, in which each proton is for this counted as H₃O⁺ less H₂O. There is none if a species has another form among the waters.", "free_energies": "All methods share the terms for nuclear motion: a rigid rotor with B3LYP-D4's unscaled harmonic vibrations, from differences of its forces, with Grimme's free-rotor entropy for modes under about 100 cm⁻¹. Small imaginary wavenumbers, which waters' nearly free turns often give, count as real. The terms include the spin's multiplicity and the symmetry number, which for a complex and its clusters is that of its donors on the nearest ideal polyhedron, halved if it's chiral and its ligand isn't. A linear complex has the whole molecule's, if that is larger. Other forms, conformers and orbital degeneracy aren't counted. Solutes are at 1 mol/L, and water is the pure liquid.", "stand_ins": "So it searched again, with a closed-shell element standing in for the centre, for the outer waters of [NbO(OH)₃(H₂O)₂], and for the outer waters of [Nb(C₆H₆O₇)(OH)₃]. DFT relaxed both results with the real element, and the second was taken if it was clearly lower or a new form.", "open_forms": "Where one of the free ligand's lowest forms was closed by a hydrogen bond from an acidic OH, its open conformers were searched too, and the lowest was also given outer waters, unless it lay far higher.", "energies": "Final energies are single points by PySCF, in the def2-TZVPD basis with density fitting, in SMD's continuum of water at 25 °C, with SMD18's radii for Br and I and at least 2 Å for each metal. Elements past Kr have def2's scalar-relativistic core potentials, and there is no other relativity, no spin–orbit coupling and no counterpoise correction. The second continuum is C-PCM, with 1.2 times the van der Waals radii (1.32 Å for H, and at least 2.4 Å for metals) and no surface tensions. The values in a vacuum are on the same structures. There most ions with two or more negative charges don't bind their last electrons, which only the basis holds in.", "water": "With outer waters, a water molecule's chemical potential is the step from (H₂O)₁₂ to (H₂O)₁₃, by the means of about 16 searches of each. Without them, it's that of one molecule in the continuum, at 55.34 mol/L.", "properties": "Charges, spins and Wiberg's bond orders are of ωB97M-V's orbitals in SMD, in intrinsic atomic orbitals that are built on the free atoms' Hartree–Fock orbitals. The frontier levels are that calculation's too, where the lowest empty one is often a diffuse state, and the dipole is about the centre of mass.", "tests": "Of 464 species that were searched again with twice the starts, 13 came out over 14 kJ/mol lower with outer waters, which is 2.5 powers of ten in a constant, and 13 as much higher. The largest fall was 25 kJ/mol. Of 925 searches of outer waters on ions that had several, 1 ended over 25 kJ/mol above their middle one, or the lower of two. Such a stray is left out, but wouldn't be noticed in a complex with a ligand, which nearly always has only one. In 189 reactions with no outer waters, ωB97M-V/def2-QZVPPD was 2.9 kJ/mol from the main method on average (4.2% of their free energies' mean size). In 189 reactions with no outer waters, ωB97M-V by Psi4 was 0.9 kJ/mol from the main method on average (1.3% of their free energies' mean size).", "runs": "The runs below include those on rival forms, whose warnings needn't apply to the forms that are used."}, "results": [{"model": "with 12 outer waters", "equation": "[NbO(OH)₃(H₂O)₂] + C₆H₈O₇ ⇌ [Nb(C₆H₆O₇)(OH)₃] + 3 H₂O", "known_error": "We found too few measured constants of this sort to check it. As a rough guide, this is the check of our binding constants. Against 553 binding constants that were measured, or follow from measured constants, ωB97M-V's values with 12 outer waters were 2.5 powers of ten off on average (50% of their mean size), with a mean error of +1.8.", "scatter": "Independent searches of one solute's outer waters scatter by about 6 kJ/mol, which here is a standard deviation of about 1.4 in the value.", "log₁₀ K of exchange": {"ωB97M-V": 4.1, "PBE0-D3(BJ)": 7.7, "r²SCAN-D4": 6.3}, "agreement": "The 3 methods agree in sign, and span 3.6, or 88% of ωB97M-V's value. They share the structures and the model of the water, whose errors aren't in that spread."}, {"model": "with no outer waters", "equation": "[NbO(OH)₃(H₂O)₂] + C₆H₈O₇ ⇌ [Nb(C₆H₆O₇)(OH)₃] + 3 H₂O", "known_error": "We found too few measured constants of this sort to check it. As a rough guide, this is the check of our binding constants. Against 553 binding constants that were measured, or follow from measured constants, ωB97M-V's values with no outer waters were 9.3 powers of ten off on average (185% of their mean size), with a mean error of +9.3.", "log₁₀ K of exchange": {"ωB97M-V": 8.1, "PBE0-D3(BJ)": 10.3, "r²SCAN-D4": 9.6, "LC-ωPBE-D3(BJ)": 10.4}, "agreement": "The 4 methods agree in sign, and span 2.3, or 28% of ωB97M-V's value. They share the structures and the model of the water, whose errors aren't in that spread.", "in_another_continuum": {"ωB97M-V in C-PCM": 8.6}}], "free_energy's_parts_kJ_per_mol": {"ωB97M-V energy in a vacuum": -34.9, "ωB97M-V SMD solvation": 26.2, "B3LYP-D4 nuclear motion, with spin and symmetry": -37.5, "total with no outer waters": -46.1, "ωB97M-V change to the model with outer waters": 22.8, "total with 12 outer waters": -23.4}, "species": [{"species": "[NbO(OH)₃(H₂O)₂]", "spin": "singlet", "coordination_number": 6, "shape": "distorted octahedral", "opposite_each_other": ["H₂O and O", "H₂O and OH"], "bonds_to_the_centre": [{"donor": "O", "B3LYP-D4_lengths_Å": [1.738], "ωB97M-V_bond_orders": [1.81]}, {"donor": "OH", "B3LYP-D4_lengths_Å": [1.953, 1.971, 1.981], "ωB97M-V_bond_orders": [0.82, 0.78, 0.74]}, {"donor": "H₂O", "B3LYP-D4_lengths_Å": [2.306, 2.452], "ωB97M-V_bond_orders": [0.26, 0.17]}], "ωB97M-V_charges_e": {"Nb": 1.81, "OH, on average": -0.46, "O": -0.71, "H₂O, on average": 0.14}, "most_positive_proton": {"on": "O", "ωB97M-V_charge_e": 0.436, "B3LYP-D4_bond_length_Å": 0.971}, "ωB97M-V_levels_eV": {"highest filled": -10.739, "lowest empty": 0.61}, "ωB97M-V_dipole_D": 14.26, "ωB97M-V_SMD_solvation_energy_kJ_per_mol": -180.0, "B3LYP-D4_zero_point_energy_kJ_per_mol": 235.9, "symmetry_number": 1, "searched": {"relaxations by the learned potential": 264, "constitutions ranked by DFT": 18, "forms that DFT began to relax": 6}, "other_forms": [{"form": "[NbO(OH)₃(H₂O)]", "spin": "singlet", "shape": "trigonal bipyramidal", "donors": {"O": 1, "OH": 3, "H₂O": 1}, "free_energy_above_it_with_no_outer_waters_kJ_per_mol": {"ωB97M-V": -0.7, "PBE0-D3(BJ)": -6.0, "r²SCAN-D4": 1.4, "LC-ωPBE-D3(BJ)": -3.2}}, {"form": "[NbO(OH)₃]", "spin": "singlet", "shape": "tetrahedral", "donors": {"OH": 3, "O": 1}, "free_energy_above_it_with_no_outer_waters_kJ_per_mol": {"ωB97M-V": -1.9, "PBE0-D3(BJ)": -12.2, "r²SCAN-D4": 1.2, "LC-ωPBE-D3(BJ)": -9.0}}], "forms_compared_with_outer_waters": {"about": "Each is from its own search, and as DFT left it. Their free energies are by ωB97M-V and the learned potential's vibrations, and are unsure by about 10 kJ/mol. ", "forms": [{"form": "[NbO(OH)₃(H₂O)₂]", "spin": "singlet", "shape": "octahedral", "donors": {"OH": 3, "O": 1, "H₂O": 2}, "free_energy_kJ_per_mol": 0}, {"form": "[NbO(OH)₃(H₂O)]", "spin": "singlet", "shape": "trigonal bipyramidal", "donors": {"OH": 3, "O": 1, "H₂O": 1}, "free_energy_kJ_per_mol": 29}]}, "its_clusters_with_outer_waters": [{"hydrogen_bonds_given_to_the_outer_waters": 7, "hydrogen_bonds_taken_from_them": 5, "ωB97M-V_charge_on_them_e": 0.13, "B3LYP-D4_bonds_to_the_centre_Å": {"O": [1.759], "OH": [1.932, 1.984, 1.989], "H₂O": [2.206, 2.498]}, "ωB97M-V_chemical_potential_less_that_with_no_outer_waters_kJ_per_mol": -8.4}, {"hydrogen_bonds_given_to_the_outer_waters": 7, "hydrogen_bonds_taken_from_them": 6, "ωB97M-V_charge_on_them_e": 0.07, "B3LYP-D4_bonds_to_the_centre_Å": {"O": [1.76], "OH": [1.939, 1.961, 2.013], "H₂O": [2.227, 2.421]}, "ωB97M-V_chemical_potential_less_that_with_no_outer_waters_kJ_per_mol": 0.2}]}, {"species": "C₆H₈O₇", "spin": "singlet", "the_ligands'_movable_protons_are_on": {"alcohol O": 1, "carboxyl O (like atom 4)": 2, "carboxyl O (like atom 2)": 1}, "most_positive_proton": {"on": "O", "ωB97M-V_charge_e": 0.437, "B3LYP-D4_bond_length_Å": 0.977}, "ωB97M-V_most_negative_donor's_charge_e": -0.63, "ωB97M-V_levels_eV": {"highest filled": -10.718, "lowest empty": 0.805}, "ωB97M-V_dipole_D": 6.27, "ωB97M-V_SMD_solvation_energy_kJ_per_mol": -93.7, "B3LYP-D4_zero_point_energy_kJ_per_mol": 398.0, "symmetry_number": 1, "searched": {"relaxations by the learned potential": 528, "constitutions ranked by DFT": 5, "forms that DFT began to relax": 12}, "other_forms": [{"form": "C₆H₈O₇", "spin": "singlet", "the_ligands'_movable_protons_are_on": {"alcohol O": 1, "carboxyl O (like atom 4)": 2, "carboxyl O (like atom 2)": 1}, "conformation": "closed by a hydrogen bond from an acidic OH to another of its oxygens", "free_energy_above_it_with_no_outer_waters_kJ_per_mol": {"ωB97M-V": 4.2, "PBE0-D3(BJ)": 1.1, "r²SCAN-D4": 2.1, "LC-ωPBE-D3(BJ)": 2.2}}], "forms_compared_with_outer_waters": {"about": "Each is from its own search, and as DFT left it. Their free energies are by ωB97M-V and the learned potential's vibrations, and are unsure by about 10 kJ/mol. ", "forms": [{"form": "C₆H₈O₇", "spin": "singlet", "the_ligands'_movable_protons_are_on": {"alcohol O": 1, "carboxyl O (like atom 4)": 2, "carboxyl O (like atom 2)": 1}, "free_energy_kJ_per_mol": 0}, {"form": "C₆H₈O₇", "spin": "singlet", "the_ligands'_movable_protons_are_on": {"alcohol O": 1, "carboxyl O (like atom 4)": 2, "carboxyl O (like atom 2)": 1}, "conformation": "closed by a hydrogen bond from an acidic OH to another of its oxygens", "free_energy_kJ_per_mol": 3}]}, "its_clusters_with_outer_waters": [{"hydrogen_bonds_given_to_the_outer_waters": 3, "hydrogen_bonds_taken_from_them": 6, "ωB97M-V_charge_on_them_e": 0.13, "ωB97M-V_chemical_potential_less_that_with_no_outer_waters_kJ_per_mol": -11.0}, {"hydrogen_bonds_given_to_the_outer_waters": 3, "hydrogen_bonds_taken_from_them": 5, "ωB97M-V_charge_on_them_e": 0.15, "ωB97M-V_chemical_potential_less_that_with_no_outer_waters_kJ_per_mol": -15.3}, {"hydrogen_bonds_given_to_the_outer_waters": 3, "hydrogen_bonds_taken_from_them": 6, "ωB97M-V_charge_on_them_e": 0.14, "ωB97M-V_chemical_potential_less_that_with_no_outer_waters_kJ_per_mol": -0.6}]}, {"species": "[Nb(C₆H₆O₇)(OH)₃]", "spin": "singlet", "coordination_number": 6, "shape": "distorted octahedral", "opposite_each_other": ["OH and alcohol O of C₆H₆O₇", "OH and carboxyl O (like atom 2) of C₆H₆O₇", "OH and carboxyl O (like atom 4) of C₆H₆O₇"], "bonds_to_the_centre": [{"donor": "alcohol O of C₆H₆O₇", "B3LYP-D4_lengths_Å": [1.97], "ωB97M-V_bond_orders": [0.74]}, {"donor": "carboxyl O (like atom 2) of C₆H₆O₇", "B3LYP-D4_lengths_Å": [2.114], "ωB97M-V_bond_orders": [0.48]}, {"donor": "carboxyl O (like atom 4) of C₆H₆O₇", "B3LYP-D4_lengths_Å": [2.338], "ωB97M-V_bond_orders": [0.24]}, {"donor": "OH", "B3LYP-D4_lengths_Å": [1.887, 1.899, 1.902], "ωB97M-V_bond_orders": [1.01, 0.99, 0.97]}], "ωB97M-V_charges_e": {"Nb": 1.91, "C₆H₆O₇": -0.96, "OH, on average": -0.32}, "the_ligands'_movable_protons_are_on": {"carboxyl O (like atom 4)": 2}, "most_positive_proton": {"on": "O", "ωB97M-V_charge_e": 0.442, "B3LYP-D4_bond_length_Å": 0.979}, "ωB97M-V_levels_eV": {"highest filled": -10.204, "lowest empty": 0.336}, "ωB97M-V_dipole_D": 9.02, "ωB97M-V_SMD_solvation_energy_kJ_per_mol": -155.1, "B3LYP-D4_zero_point_energy_kJ_per_mol": 442.2, "symmetry_number": 0.5, "searched": {"relaxations by the learned potential": 924, "constitutions ranked by DFT": 95, "forms that DFT began to relax": 14}, "other_forms": [{"form": "[Nb(C₆H₆O₇)(OH)₃(H₂O)]", "spin": "singlet", "shape": "octahedral", "donors": {"alcohol O of C₆H₆O₇": 1, "carboxyl O (like atom 2) of C₆H₆O₇": 1, "OH": 3, "H₂O": 1}, "the_ligands'_movable_protons_are_on": {"carboxyl O (like atom 4)": 2}, "free_energy_above_it_with_no_outer_waters_kJ_per_mol": {"ωB97M-V": 7.1, "PBE0-D3(BJ)": 12.5, "r²SCAN-D4": 8.5, "LC-ωPBE-D3(BJ)": 14.5}}, {"form": "[NbO(C₆H₆O₇)(OH)(H₂O)₂]", "spin": "singlet", "shape": "octahedral", "donors": {"alcohol O of C₆H₆O₇": 1, "carboxyl O (like atom 2) of C₆H₆O₇": 1, "H₂O": 2, "O": 1, "OH": 1}, "the_ligands'_movable_protons_are_on": {"carboxyl O (like atom 4)": 2}, "free_energy_above_it_with_no_outer_waters_kJ_per_mol": {"ωB97M-V": 15.4, "PBE0-D3(BJ)": 19.3, "r²SCAN-D4": 22.3, "LC-ωPBE-D3(BJ)": 18.9}}], "B3LYP-D4_harmonic_wavenumbers_cm⁻¹": "41 57 64 77 83 111 126 137 156 164 197 206 219 222 235 245 254 279 285 299 334 351 384 452 453 457 501 526 530 560 593 606 631 658 670 683 693 706 746 774 807 862 903 909 931 951 1065 1112 1147 1212 1240 1260 1283 1315 1330 1361 1378 1400 1402 1455 1689 1709 1755 3059 3062 3128 3156 3269 3672 3764 3787 3794", "B3LYP-D4_atoms_Å": "Nb 0.000 0.000 0.000; O -1.106 1.625 -0.121; C -1.216 2.511 0.975; C -2.587 3.203 0.954; C -2.964 3.874 -0.356; O -3.637 4.888 -0.403; O -2.577 3.276 -1.480; C -0.062 3.529 0.919; C 1.297 2.900 0.775; O 1.505 1.713 0.514; O 2.288 3.746 0.938; C -1.069 1.638 2.248; O -0.526 0.486 1.989; O -1.403 2.024 3.360; H -2.650 3.948 1.756; H -3.365 2.444 1.138; H -0.061 4.175 1.809; H -0.191 4.191 0.046; O 0.755 0.226 -1.731; O 1.319 -1.075 0.844; O -1.300 -1.320 -0.355; H -2.004 2.493 -1.261; H 3.148 3.299 0.801; H 1.219 0.985 -2.117; H 1.746 -0.969 1.709; H -2.178 -1.174 -0.746", "forms_compared_with_outer_waters": {"about": "Each is from its own search, and as DFT left it. Their free energies are by ωB97M-V and the learned potential's vibrations, and are unsure by about 10 kJ/mol. ", "forms": [{"form": "[Nb(C₆H₆O₇)(OH)₃]", "spin": "singlet", "shape": "octahedral", "donors": {"alcohol O of C₆H₆O₇": 1, "carboxyl O (like atom 4) of C₆H₆O₇": 1, "carboxyl O (like atom 2) of C₆H₆O₇": 1, "OH": 3}, "the_ligands'_movable_protons_are_on": {"carboxyl O (like atom 4)": 2}, "free_energy_kJ_per_mol": 0}, {"form": "[Nb(C₆H₆O₇)(OH)₃(H₂O)]", "spin": "singlet", "shape": "octahedral", "donors": {"alcohol O of C₆H₆O₇": 1, "carboxyl O (like atom 2) of C₆H₆O₇": 1, "OH": 3, "H₂O": 1}, "the_ligands'_movable_protons_are_on": {"carboxyl O (like atom 4)": 2}, "free_energy_kJ_per_mol": 9}]}, "its_clusters_with_outer_waters": [{"hydrogen_bonds_given_to_the_outer_waters": 4, "hydrogen_bonds_taken_from_them": 6, "ωB97M-V_charge_on_them_e": 0.21, "B3LYP-D4_bonds_to_the_centre_Å": {"alcohol O of C₆H₆O₇": [1.98], "carboxyl O (like atom 2) of C₆H₆O₇": [2.154], "carboxyl O (like atom 4) of C₆H₆O₇": [2.291], "OH": [1.874, 1.882, 1.922]}, "ωB97M-V_chemical_potential_less_that_with_no_outer_waters_kJ_per_mol": -17.4}], "the_first_cluster's_B3LYP-D4_atoms_Å": "Nb 0.000 0.000 0.000; O -1.455 1.340 -0.082; C -1.485 2.437 0.807; C -2.928 2.924 0.990; C -3.677 3.226 -0.296; O -4.505 4.117 -0.383; O -3.438 2.433 -1.337; C -0.565 3.565 0.275; C 0.863 3.122 0.081; O 1.169 1.958 -0.223; O 1.774 4.028 0.258; C -0.895 1.910 2.136; O -0.113 0.894 1.956; O -1.117 2.444 3.221; H -2.957 3.816 1.627; H -3.503 2.130 1.496; H -0.592 4.435 0.944; H -0.939 3.887 -0.712; O 0.389 -0.172 -1.834; O 1.678 -0.659 0.666; O -1.083 -1.501 0.293; H -2.706 1.797 -1.107; H 2.717 3.576 0.325; H 1.144 0.243 -2.367; H 2.016 -0.728 1.614; H -0.829 -2.452 -0.003; O 3.961 2.828 0.730; H 3.640 2.460 1.591; H 4.020 2.028 0.154; O 2.688 1.736 2.949; H 2.939 0.791 3.048; H 1.825 1.670 2.505; O 3.721 -3.479 2.418; H 3.304 -3.496 1.524; H 4.676 -3.492 2.254; O 2.331 -3.260 0.022; H 2.890 -3.301 -0.769; H 2.122 -2.303 0.144; O -0.336 -3.795 -0.608; H -0.366 -3.513 -1.556; H 0.623 -3.756 -0.382; O -1.698 -1.699 3.076; H -2.072 -2.582 3.215; H -1.504 -1.655 2.116; O 3.853 0.447 -0.701; H 4.611 -0.156 -0.670; H 3.129 -0.003 -0.203; O 0.514 -1.207 4.710; H 0.495 -0.245 4.925; H -0.269 -1.363 4.133; O 2.460 0.876 -3.021; H 2.796 0.339 -3.756; H 3.091 0.724 -2.273; O 0.686 1.552 5.167; H 1.512 1.690 4.666; H -0.005 1.877 4.545; O -0.414 -2.568 -3.071; H 0.272 -2.816 -3.709; H -0.120 -1.704 -2.705; O 2.663 -1.024 3.069; H 3.109 -1.896 2.937; H 1.900 -1.179 3.687"}], "run_times": ["a search by a learned potential (OrbMol-v2, with a cheap continuum), with single points by B3LYP-D4 in C-PCM water in PySCF, 2 runs (3 to 17 atoms): 18 to 141 s each on 8 vCPUs (AMD EPYC).", "relaxation of the likeliest forms by B3LYP-D4 in C-PCM water, in PySCF, 3 runs (14 to 21 atoms): 191 to 549 s each on 8 vCPUs (AMD EPYC).", "a search by a learned potential (OrbMol-v2, with a cheap continuum), with single points and forces by B3LYP-D4 in C-PCM water in PySCF (17 atoms): 160 s on 8 vCPUs (Intel Xeon).", "relaxation of the likeliest forms by B3LYP-D4 in C-PCM water, in PySCF (3 atoms): 17 s on 4 vCPUs (AMD EPYC).", "vibrations by B3LYP-D4 in C-PCM water, in PySCF, 3 runs (3 to 11 atoms): 5 to 225 s each on 4 vCPUs (AMD EPYC).", "def2-TZVPD single points in PySCF, in four functionals in SMD water, and in ωB97M-V also in C-PCM and a vacuum, 12 runs (3 to 21 atoms): 11 to 1,113 s each on 4 vCPUs (AMD EPYC, Intel Xeon).", "vibrations by B3LYP-D4 in C-PCM water, in PySCF, 4 runs (14 to 26 atoms): 190 to 1,374 s each on 16 vCPUs (AMD EPYC).", "a search for forms with more bound waters by a learned potential (OrbMol-v2, with a cheap continuum), with single points by B3LYP-D4 in C-PCM water in PySCF, 2 runs (17 to 32 atoms): 50 to 103 s each on 8 vCPUs (AMD EPYC, Intel Xeon).", "a search of outer waters by a learned potential (OrbMol-v2, with a cheap continuum), 12 runs (44 to 65 atoms): 322 to 2,168 s each on 32 vCPUs (AMD EPYC, Intel Xeon).", "relaxation with outer waters by B3LYP-D4 in C-PCM water, in PySCF, 14 runs (44 to 57 atoms): 398 to 1,544 s each on 16 vCPUs (AMD EPYC, Intel Xeon).", "a search of outer waters by a learned potential (OrbMol-v2, with a cheap continuum), with a closed-shell stand-in for the centre, 6 runs (44 to 65 atoms): 892 to 2,175 s each on 32 vCPUs (AMD EPYC, Intel Xeon).", "def2-TZVPD single points in PySCF, in three functionals in SMD water, 4 runs (44 to 50 atoms): 698 to 1,120 s each on 16 vCPUs (AMD EPYC, Intel Xeon).", "vibrations with outer waters by B3LYP-D4 in C-PCM water, in PySCF, 17 runs (50 to 62 atoms): 1,294 to 5,496 s each on 32 vCPUs (AMD EPYC, Intel Xeon).", "a search by a learned potential (OrbMol-v2, with a cheap continuum), with single points by B3LYP-D4 in C-PCM water in PySCF, 2 runs (21 to 32 atoms): 308 to 1,091 s each on 16 vCPUs (AMD EPYC).", "a search by a learned potential (OrbMol-v2, with a cheap continuum), with single points and forces by B3LYP-D4 in C-PCM water in PySCF, 3 runs (21 to 35 atoms): 368 to 1,355 s each on 16 vCPUs (AMD EPYC).", "def2-TZVPD single points in PySCF, in three functionals in SMD water, 7 runs (57 to 62 atoms): 830 to 1,743 s each on 32 vCPUs (AMD EPYC, Intel Xeon).", "relaxation of the likeliest forms by B3LYP-D4 in C-PCM water, in PySCF, 3 runs (26 to 32 atoms): 157 to 1,123 s each on 16 vCPUs (AMD EPYC).", "def2-TZVPD single points in PySCF, in four functionals in SMD water, and in ωB97M-V also in C-PCM and a vacuum, 9 runs (26 to 32 atoms): 883 to 1,540 s each on 8 vCPUs (AMD EPYC).", "vibrations by B3LYP-D4 in C-PCM water, in PySCF, 2 runs (29 atoms): 977 to 1,014 s each on 32 vCPUs (AMD EPYC).", "relaxation with outer waters by B3LYP-D4 in C-PCM water, in PySCF, 4 runs (62 to 65 atoms): 900 to 1,688 s each on 32 vCPUs (AMD EPYC, Intel Xeon).", "def2-TZVPD single points in PySCF, in three functionals in SMD water (65 atoms): 1,408 s on 60 vCPUs (Intel Xeon)."]}